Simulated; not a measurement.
{"film": "amorphous InGaZnO₄ (cooled at 270 K/ps)", "defect": "an oxygen vacancy", "series": "Oxygen vacancies in amorphous InGaZnO₄ (cooled at 270 K/ps), from site to site", "method": "Plane-wave PAW DFT in our DFT code, at the one k-point (¼, ¼, ¼) and at the film's own fixed lattice. r²SCAN found the structures, with the middle of a smooth cutoff at 330 eV in the searches and then at 540 eV. HSE06, DD-PBE0 and HISS are single points at those structures, at 510 eV. DD-PBE0 has 1/ε∞ = 0.279 of exact exchange, by the film's calculated ε∞, and HISS is a double range-separated hybrid. An even number of electrons was relaxed without spin, and then tested for a lower magnetic state in r²SCAN, but in the hybrids only at saddles with a narrow gap. \"HSE06, relaxed\" is no single point, but has each structure converged again in HSE06. At each charge DFT relaxed starting structures about the site, and for a full shell that stayed there a learned potential proposed more. The lowest form at the site was taken, which needn't be the lowest in the cell. Where hops were searched, it then settled, step by step, into any lower minimum that it reaches with its electrons kept, either over less than 0.2 eV or, if that minimum is no hop away, by a way no higher than its lowest hop. Values are for the settled form unless they say otherwise. A vacancy lies at that O site of the perfect film which is left over when all O are matched to those by the least movement, so it can move while trapped electrons stay on some of the same metals. An ionised one often settles at another site, and its main level then includes that move. Annealing, which wasn't done, would let an ionised one find lower sites and the glass close up further about it, and so raise its levels. A formation energy has the Fermi level at the conduction edge, counts O from ½O₂ and H from ½H₂ at rest, and has Kumagai and Oba's correction for a charge's images. A level (q/q′) is the Fermi level at which those charges tie. Levels are counted from the same method's conduction edge in the perfect cell, with its atoms at rest, so a negative one is in the gap and a positive one in the band. That edge is at Γ, from a 2×2×2 mesh. Electrons that spread over more than a quarter of the atoms are the band's, and give no value. Atoms' shares and charges, lengths and harmonic wavenumbers are r²SCAN's. A free energy adds the ideal gas and three modes for each atom that comes or goes, and no other change in the film's vibrations or edges. To see whether the glass itself had relaxed, each full shell's form was undone, with any missing O put back in the best of up to 25 holes. A form one hop away wasn't, and may include such a gain. It's the end of one of the lowest few hops, and others may end lower. In, Ga and Zn count as bonded to O within 2.65, 2.35 and 2.5 Å, and to H within 2.45, 2.2 and 2.25. A bond to O is broken or made if it passes that by 0.15 Å on both sides. Coordinates are in Å from the O, the vacant site, the H or the middle of two H.", "film's_making": "The film is modelled by 8 cubic, periodic and stoichiometric cells of 168 atoms, with no surface and no hydrogen of their own. A learned potential cooled each from a melt, at 270 K/ps from 1,900 to 700 K, at no pressure. r²SCAN relaxed the cells to zero pressure, though a cube keeps a shear stress of about 1 GPa, and aged them: it put a vacancy (neutral, and +2) or a proton at each O, or a hydride beside each metal atom, relaxed, undid that and relaxed again, and kept any form that was over 0.04 eV lower with no O–O or metal–metal bond. A wider search can still find lower ones. A sputtered or ALD film isn't made so, and its structure may differ.", "known_errors": "At 34 sites r²SCAN's search was repeated with twice the effort and another seed. Of their 60 forms, 49 kept their energy within 0.05 eV. Seven came out lower, by up to 0.4 eV (about 30% of r²SCAN's gap), and four higher, by up to 0.75. Forms in five compositions were relaxed again in cells eight times as large, in r²SCAN at the lower cutoff and with no new search. Some bare vacancies then gave their electrons to the band, and fell by 0.4 to 1.5 eV (30% of r²SCAN's gap or more), so the small cell can hold forms that a film wouldn't. They were all three neutral ones whose filled level lay within 0.3 eV of the conduction edge, three of 13 from there to 0.7, and seven of nine at +1 within 0.6, but none of 13 deeper forms. With electrons kept at the defect, 39 levels moved by 0.05 eV (root mean square; 4% of that gap), and 81 formation energies by 0.06, but 20 others, in which more than five atoms move over 0.5 Å, by 0.18 (15%). At the same structures, 16 r²SCAN levels differed in VASP by 0.04 eV, and 40 formation energies by 0.07 (root mean squares; 3 and 5% of the gap). From each method's conduction edge, 29 levels lay on average 0.57 eV higher in r²SCAN than in the RPA with G₀W₀'s edge, and 0.40 higher in HSE06 (19 and 14% of G₀W₀'s gap). DD-PBE0's and HISS's differed from the RPA's by 2 and 5% of it (root mean squares), though their gaps are 17% wider. Where the ionised vacancy barely stays at its site, how far it settles depends on the search. ", "lab_check": "We found no measured thermodynamic level or formation energy of this defect in an amorphous film, so those and their trends with composition are unchecked. In crystalline ZnO, each method makes the vacancy deep, with no stable +1 charge, as is observed. Its filled level's depth there was 32% (1.0 eV) less than its absorption peak's energy in HSE06, which misses our bar of 0.8 eV, and 9 to 11% less in DD-PBE0 and HISS. With no bar set, 53 neutral vacancies' filled levels in amorphous InGaZnO₄ were compared with the mean optical depths of states in two sorts of transistor, which were put down to vacancies only by comparison with DFT. On average HSE06's were 17 and 31% too shallow, DD-PBE0's 36 and 13% too deep, and HISS's within 15%. HSE06's gap of amorphous InGaZnO₄ is 21% under measured ones, and DD-PBE0's and HISS's are 8 to 9% over.", "cell": {"atoms": "In24 Ga24 Zn24 O96", "side_Å": 12.91, "film's_density_g/cm³": 5.75}, "site": "cell 6, site 118 (In2Ga), an O that was chosen at random, apart from its cell's others", "that_O_in_the_perfect_film": {"its_metals_(and_how_many_O_each_has)": "Ga at 1.82 Å (4 O), In at 2.14 Å (6 O), In at 2.32 Å (5 O)", "Bader_charge_e": -1.28, "electron's_potential_energy_over_the_mean_at_O_eV": -0.15, "atoms_within_3.5_Å_xyz": "O 0.00 0.00 0.00; Ga 1.05 -0.27 1.47; In -1.35 -1.32 -1.01; In 0.05 2.31 0.21; O 1.37 1.59 1.69; Zn 1.55 0.66 -2.22; O 0.41 2.13 -1.93; O -0.69 -2.84 0.22; O -1.95 2.32 -0.33; O 2.50 -0.92 -1.62; O -2.96 -1.10 0.69; O 2.84 -0.72 1.63; O -2.76 0.02 -1.91; O 0.77 -0.68 3.31"}, "cell's_gap_eV": {"r²SCAN": 1.33, "HSE06": 2.44, "DD-PBE0": 3.42, "HISS": 3.37, "HSE06, relaxed": 2.51}, "calculated_static_permittivity_in_the_correction": 12.3, "charges": [{"charge": "+2", "starting_structures": "28, of which 11 went to another place or bonding", "has_settled_at_another_O_site": {"its_metals_(and_how_many_O_each_has)": "Zn at 1.93 Å (4 O), Zn at 1.94 Å (3 O), Zn at 1.98 Å (4 O), In at 2.34 Å (6 O)", "Bader_charge_e": -1.27, "electron's_potential_energy_over_the_mean_at_O_eV": 0.12}, "from_the_chosen_site_Å": 3.12, "film's_change": {"furthest_move": "O by 2.52 Å", "move_over_0.5_Å": "9 O, 7 Zn, 4 In and 1 Ga", "bonds_broken": "6 In–O, 2 Ga–O and 7 Zn–O", "bonds_made": "6 In–O, 2 Ga–O and 8 Zn–O"}, "atoms_within_3.5_Å_xyz": "Zn 0.55 -1.14 1.46; Zn -1.59 1.14 -0.71; O -0.07 1.06 -1.84; O -0.37 -2.21 0.15; O -2.17 0.58 1.15; In 1.36 -0.42 -2.15; Zn -1.46 -2.01 -1.54; O 2.28 -1.70 -0.81; O 0.23 -0.05 2.95; O -2.65 -0.56 -1.35; O 2.85 0.71 1.36; Ga -1.43 0.78 2.82; O 2.81 1.03 -1.52; Ga 2.75 1.96 0.04; O 0.05 -2.04 -2.76", "formation_energy_eV": {"r²SCAN": 1.72, "HSE06": 1.81, "DD-PBE0": 2.65, "HISS": 2.71, "HSE06, relaxed": 1.89}, "of_which_the_images'_correction_in_r²SCAN_eV": 0.26, "formation_energy_at_the_chosen_site,_before_it_settles_eV": {"r²SCAN": 2.95, "HSE06": 3.01, "DD-PBE0": 3.89, "HISS": 4.06, "HSE06, relaxed": 3.04}}, {"charge": "+1", "starting_structures": "6, of which 4 gave electrons to the conduction band", "trapped_electrons": {"of_the_highest_filled_level": "Ga with 3 O has 35% (and gains 0.47 e), In with 5 O has 5% (and gains 0.11 e)", "closest_of_those_metals": "Ga–In at 3.36 Å, against 3.61 in the perfect film"}, "film's_change": {"furthest_move": "O by 1.12 Å", "move_over_0.5_Å": "7 O, 2 Zn, 4 In and 2 Ga", "bonds_broken": "5 In–O, 2 Ga–O and 1 Zn–O", "bonds_made": "1 In–O, 2 Ga–O and 4 Zn–O"}, "trapped_electrons'_Kohn–Sham_level_eV": {"r²SCAN": -0.58, "HSE06": -1.05, "DD-PBE0": -1.91, "HISS": -1.58, "HSE06, relaxed": -1.27}, "formation_energy_eV": {"r²SCAN": 3.67, "HSE06": 3.68, "DD-PBE0": 4.16, "HISS": 4.52, "HSE06, relaxed": 3.72}, "of_which_the_images'_correction_in_r²SCAN_eV": 0.08}, {"charge": "0", "starting_structures": "34, of which 7 gave electrons to the conduction band", "trapped_electrons": {"of_the_highest_filled_level": "Ga with 3 O has 25% (and gains 0.71 e), In with 5 O has 14% (and gains 0.42 e)", "closest_of_those_metals": "Ga–In at 2.76 Å, against 3.61 in the perfect film"}, "film's_change": {"furthest_move": "Ga by 1.13 Å", "move_over_0.5_Å": "2 Ga, 5 O, 2 Zn and 3 In", "bonds_broken": "5 In–O, 2 Ga–O and 1 Zn–O", "bonds_made": "2 In–O, 2 Ga–O and 2 Zn–O"}, "atoms_within_3.5_Å_xyz": "Ga 0.98 -0.30 0.35; In -1.23 -1.31 -0.95; O 1.43 1.51 0.67; O 2.10 -0.61 -1.21; O -1.71 2.38 -0.35; In 0.32 2.99 -0.23; O 2.52 -0.78 1.47; O 0.49 2.16 -2.21; O -0.81 -3.03 0.22; O -2.89 -1.09 0.73; Zn 2.23 1.20 -1.99; O -2.70 0.02 -1.89", "trapped_electrons'_Kohn–Sham_level_eV": {"r²SCAN": -0.8, "HSE06": -1.43, "DD-PBE0": -2.31, "HISS": -1.99, "HSE06, relaxed": -1.54}, "formation_energy_eV": {"r²SCAN": 3.38, "HSE06": 3.11, "DD-PBE0": 3.17, "HISS": 3.53, "HSE06, relaxed": 3.09}, "a_lower_form_one_hop_away": {"hop": "the vacancy moves", "barrier_in_r²SCAN_eV": 0.97, "formation_energy_eV": {"r²SCAN": 3.06, "HSE06": 2.8, "DD-PBE0": 2.86, "HISS": 3.21, "HSE06, relaxed": 2.81}}}], "level_(+2/0)_from_the_conduction_edge_eV": {"r²SCAN": 0.83, "HSE06": 0.65, "DD-PBE0": 0.26, "HISS": 0.41, "HSE06, relaxed": 0.6}, "that_level_with_the_lower_forms_one_hop_away_eV": {"r²SCAN": 0.67, "HSE06": 0.5, "DD-PBE0": 0.11, "HISS": 0.25, "HSE06, relaxed": 0.46}, "stable_charge_at_the_conduction_edge,_before_any_hop": {"r²SCAN": "+2", "HSE06": "+2", "DD-PBE0": "+2", "HISS": "+2", "HSE06, relaxed": "+2"}, "those_methods_agree_on_it": true, "levels_with_every_charge_at_the_chosen_site_eV": {"(+2/0)": {"r²SCAN": 0.22, "HSE06": 0.05, "DD-PBE0": -0.36, "HISS": -0.26, "HSE06, relaxed": 0.03}, "(+2/+1)": {"r²SCAN": 0.72, "HSE06": 0.67, "DD-PBE0": 0.28, "HISS": 0.46, "HSE06, relaxed": 0.68}, "(+1/0)": {"r²SCAN": -0.28, "HSE06": -0.57, "DD-PBE0": -0.99, "HISS": -0.99, "HSE06, relaxed": -0.63}}, "correlation_energy_U_there,_the_second_electron's_level_less_the_first's_eV": {"r²SCAN": -1.01, "HSE06": -1.23, "DD-PBE0": -1.27, "HISS": -1.45, "HSE06, relaxed": -1.31}, "notes": ["At charge +2, the film doesn't go back once the defect is undone, but in r²SCAN stays 0.06 eV over where it began.", "At charge +1, in r²SCAN, the highest filled level lies over the conduction edge or within 0.6 eV of it, so in a larger cell the band may take its electrons.", "At charge 0, the film doesn't go back once the defect is undone, but in r²SCAN stays 0.06 eV over where it began."], "note_on_the_runs": "A run of rough relaxations has up to four, with the time of all and the steps of the longest.", "run_times": ["rough r²SCAN relaxations of a search, in our DFT code, 54 runs (167 to 168 atoms): 38 to 835 s each on 8 vCPUs (AMD EPYC, Intel Xeon).", "relaxations with a learned potential, and not DFT, 2 runs (167 atoms): 6 to 9 s each on one shared H100.", "r²SCAN relaxation and single point, in our DFT code, 7 runs (167 to 168 atoms): 172 to 581 s each on 8 vCPUs (AMD EPYC, Intel Xeon).", "single points in HSE06, DD-PBE0, HISS, with the search for lower states, in our DFT code, 3 runs (167 to 168 atoms): 41 to 51 s each on one H200.", "HSE06 relaxation and single point, in our DFT code, 3 runs (167 to 168 atoms): 20 to 32 s each on one H200.", "single points in HSE06, DD-PBE0, HISS, with the search for lower states, in our DFT code, 2 runs (167 atoms): 38 to 113 s each on one H100.", "HSE06 relaxation and single point, in our DFT code, 2 runs (167 atoms): 30 to 47 s each on one H100.", "rough r²SCAN relaxations of a search, in our DFT code, 4 runs (167 atoms): 225 to 806 s each on 4 vCPUs (AMD EPYC, Intel Xeon).", "the molecule O₂ in each method, in our DFT code (2 atoms): 69 s on one H200.", "r²SCAN force constants by finite differences, in our DFT code (168 atoms): 384 s on 8 vCPUs (Intel Xeon).", "single points in r²SCAN, HSE06, DD-PBE0, HISS, with the search for lower states, in our DFT code (168 atoms): 133 s on one H200.", "single points in HSE06, with the search for lower states, in our DFT code (168 atoms): 43 s on one H200."]}